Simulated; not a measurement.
{"formula": "La2Pd3InAl4", "space_group": "P-4m2", "property": "electric field gradients and quadrupole couplings", "method": {"name": "r²SCAN", "program": "our DFT code", "known_error": "In our tests on 74 crystals, 83 quadrupole couplings of various elements lay typically 10% from the measured ones, and within 25% four times in five, though small ones can be far off."}, "notes": ["The gradients are for atoms at rest. Vzz is the tensor's principal value of largest size. A coupling is the size of eQVzz/h, for the isotope's tabulated quadrupole moment Q (Stone, IAEA, INDC(NDS)-0833, 2021). A site's number counts its element's sites in the structure's order.", "Spin–orbit coupling is left out, which can move the gradients at and beside In. In our tests it moved some heavy elements' by next to nothing, and Bi's in Bi₂Se₃ by over half."], "caution": "Some of these results are doubtful; see the notes after them.", "values": {"sites": {"La": {"Vzz_1e21_V_per_m2": 6.74, "asymmetry": 0.36, "isotope": "139La", "quadrupole_coupling_size_MHz": 33.6, "highest_NQR_line_MHz": 7.1}, "Pd1": {"Vzz_1e21_V_per_m2": -2.09, "asymmetry": 0.0, "isotope": "105Pd", "quadrupole_coupling_size_MHz": 33.4, "highest_NQR_line_MHz": 10.0}, "Pd2": {"Vzz_1e21_V_per_m2": -1.06, "asymmetry": 0.79, "isotope": "105Pd", "quadrupole_coupling_size_MHz": 16.9, "highest_NQR_line_MHz": 4.64}, "In": {"Vzz_1e21_V_per_m2": -10.3, "asymmetry": 0.0, "isotope": "115In", "quadrupole_coupling_size_MHz": 192, "highest_NQR_line_MHz": 32.1}, "Al1": {"Vzz_1e21_V_per_m2": -0.18, "asymmetry": 0.0, "Vzz_axis": "along c", "isotope": "27Al", "quadrupole_coupling_size_MHz": 0.629, "highest_NQR_line_MHz": 0.189}, "Al2": {"Vzz_1e21_V_per_m2": 0.06, "asymmetry": 0.0, "Vzz_axis": "along c", "isotope": "27Al", "quadrupole_coupling_size_MHz": 0.195, "highest_NQR_line_MHz": 0.059}, "Al3": {"Vzz_1e21_V_per_m2": -0.52, "asymmetry": 0.18, "Vzz_axis": "along c (towards a neighbouring Pd)", "isotope": "27Al", "quadrupole_coupling_size_MHz": 1.85, "highest_NQR_line_MHz": 0.55}}}, "structure": {"cell": {"a": 4.386, "c": 10.723}, "sites": [["La", "2g", 0, 0.5, 0.2572], ["Pd", "1a", 0, 0, 0], ["Pd", "2g", 0, 0.5, 0.6215], ["In", "1b", 0.5, 0.5, 0], ["Al", "1c", 0.5, 0.5, 0.5], ["Al", "1d", 0, 0, 0.5], ["Al", "2g", 0, 0.5, 0.8536]], "relaxed_in": "r²SCAN", "starting_structure": "a calculated one from the Alexandria database"}, "ground_state": {"method": "r²SCAN", "program": "our DFT code", "energy_above_hull_meV_per_atom": 63, "magnetic_order": "none"}, "notes_on_the_results": {"notes": ["By Löwdin's projections, Al1's p orbital along the axis of Vzz holds 0.77 electrons, and the two across it 0.73 each on average; Al2's p orbital along the axis of Vzz holds 0.75 electrons, and the two across it 0.73 each on average; Al3's p orbital along the axis of Vzz holds 0.74 electrons, and the two across it 0.75 each on average. These counts move charge from anions to cations, so they compare only between sites with like neighbours, and to about 0.03 electron. In our tests an imbalance of under 0.2 electron followed the gradient poorly.", "The gradient at Pd1 and Pd2 is what is left of large parts that cancel. In our repeats of gradients over 0.3 × 10²¹ V/m² that passed our other checks, our DFT code's and VASP's sizes differed by over a quarter at 3 of 36 sites of Pd and 12 of 55 of Pt.", "At La, Pd1, Pd2 and In, a coarser mesh of k-points may change the gradient by up to a quarter, or by 0.04 × 10²¹ V/m² where it is small."]}, "run_times": {"this_property": ["Our DFT code, r²SCAN single point with electric field gradients, 2 runs (10 atoms): 12 s (968 k-points) and 22 s (1,960 k-points) on 16 vCPUs (AMD EPYC).", "Our DFT code, r²SCAN single point (10 atoms, 432 k-points): 33 s on 4 vCPUs (AMD EPYC).", "Together these used 11 vCPU-minutes."]}}